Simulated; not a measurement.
{"formula": "Zn2VPO7", "space_group": "C2/m", "property": "random alloy", "of": {"alloy": "Zn2(V1-xPx)2O7", "x": 0.5}, "method": {"name": "r²SCAN on a special quasirandom cell of 110 atoms, at 0 K and without the entropy of mixing; the gap is HSE06's without spin–orbit coupling, self-consistent on one k-point, plus what a dense mesh adds in the end members, and with degenerate band edges averaged", "program": "The DFT code, and icet 4.0 for the arrangement", "known_error": "In our tests on 25 oxides of early transition metals to which it gave 2 to 4 eV, HSE06 missed the measured gap, mostly an edge of absorption, by 0.4 eV on average, and was usually too wide."}, "notes": ["The distances are means over each shared site's 4 nearest atoms.", "Coordinates of k are in the reciprocal axes of the conventional cell."], "caution": "Some of these results are doubtful; see the notes after them.", "structure": {"cell": {"a": 6.857, "b": 8.285, "c": 4.796, "beta": 108.32}, "sites": [["Zn", "4g", 0, 0.3131, 0], [{"V": 0.5, "P": 0.5}, "4i", 0.2128, 0, 0.4082], ["O", "2c", 0, 0, 0.5], ["O", "4i", 0.3964, 0, 0.7187], ["O", "8j", 0.2139, 0.1587, 0.2203]], "relaxed_in": "r²SCAN", "starting_structure": "one between the relaxed Zn2V2O7 and Zn2P2O7, both begun in the structure of Zn2V2O7, which is a calculated one from the Materials Project"}, "values": {"band_gap_eV": 3.99, "band_gap_with_spin_orbit_eV": 3.99, "gap_type": null, "bowing_at_this_x_eV": null, "end_members_gaps_in_this_structure_eV": {"Zn2V2O7": 3.58, "Zn2P2O7": 5.94}, "mixing_energy_meV_per_atom": -4.9, "interaction_parameter_eV_per_shared_site": -0.107, "formation_energy_eV_per_atom": -2.205, "density_g_per_cm3": 4.17, "volume_Å3_per_atom": 11.75, "volume_above_vegards_law_percent": 2.9, "mean_nearest_neighbour_distances_Å": {"V–O": 1.71, "P–O": 1.54}}, "ground_state": {"method": "r²SCAN", "program": "dft", "energy_above_hull_meV_per_atom": 11}, "notes_on_the_results": {"notes": ["The conduction bottom has only 7% of its weight at Γ, unlike an end member's, so the gap counts as neither direct nor indirect. It may be narrower in a larger cell.", "The bowing has no value, since a band edge is unlike the end members'. Taken as they stand, the gaps would give 4.01 eV.", "That figure is of the gap from zone-boundary point k = (0, 0, 0.5) to Γ, which is 4.05 eV in Zn2V2O7 and 5.94 in Zn2P2O7.", "By a learned potential, Zn2V2O7 would distort in this structure and gain 10 meV per atom. Its energy and volume leave that out, while the alloy's cell was free to distort, so the mixing energy may be too low, and the departure from Vegard's law may be the distortion's.", "Among measured and predicted phases the hull is of Zn3(PO4)2 (C2/c), Zn2V2O7 (C2/c) and VO(PO4) (P4/n), and lies 16 meV per atom below the end members in this structure, from which the mixing energy is taken.", "An angle of its cell lies 3° from the line between the end members', so it has sheared, and its values may differ from other compositions' for that reason.", "The structure is the supercell's average, in Zn2V2O7's symmetry, and the atoms lie up to 0.68 Å from its sites. A learned potential took the relaxation's first steps, and DFT finished it.", "The formation energy is relative to hcp Zn, black P (measured enthalpies usually start from red P or else from white P, which lies higher), bcc V and O₂ molecules."]}, "run_times": {"this_property": ["r²SCAN single point, 2 runs (11 atoms): 9 s (80 k-points, spin-polarised) and 16 s (288 k-points) on 4 vCPUs (Intel Xeon).", "r²SCAN relaxation (11 atoms, 80 k-points, 7 steps): 14 s on 4 vCPUs (Intel Xeon 6975P-C).", "r²SCAN single point with band energies, 3 runs (11 atoms, 80 k-points): from 5 s (bands at 11 k-points) to 14 s (bands at 145 k-points) on 4 vCPUs (AMD EPYC), summing to 28 s.", "The learned potential PET-MAD, first guess at the structure, which DFT may not use (11 atoms): 13 s on 4 vCPUs (Intel Xeon).", "r²SCAN single point, 5 runs (11 atoms): from 10 s (80 k-points, spin-polarised) to 20 s (324 k-points) on 4 vCPUs (Intel Xeon), summing to 66 s.", "r²SCAN relaxation, 3 runs (11 atoms): from 8 s (48 k-points, 2 steps) to 19 s (75 k-points, 9 steps) on 4 vCPUs (Intel Xeon), summing to 40 s.", "r²SCAN relaxation (110 atoms, 2×2×2 k-mesh, 12 steps): 2.8 min on 16 vCPUs (Intel Xeon).", "r²SCAN single point with band energies, 2 runs: 6 s (11 atoms, 80 k-points, bands at 173 k-points) and 18 s (110 atoms, 1 k-point, bands at 2 k-points) on 16 vCPUs (Intel Xeon).", "r²SCAN single point with band energies, 3 runs (11 atoms): from 6 s (10 k-points, bands at 5 k-points) to 7 s (80 k-points, bands at 20 k-points) on 4 vCPUs (Intel Xeon), summing to 19 s.", "The learned potential PET-MAD, relaxations of the shaken end members, with the choice of their supercell (110 atoms): 3.8 min on 4 vCPUs (AMD EPYC).", "HSE06 single point with band energies, 4 runs (11 atoms, bands at 5 k-points): from 13 s to 23 s (both of those: 10 k-points) on 16 vCPUs (Intel Xeon), summing to 70 s.", "icet and the learned potential PET-MAD, search for a special quasirandom structure, and its relaxation to start DFT from (110 atoms): 2.2 min on 4 vCPUs (Intel Xeon).", "r²SCAN+SOC single point with band energies, 2 runs (11 atoms, 10 k-points, bands at 5 k-points): 11 to 14 s each on 4 vCPUs (Intel Xeon).", "HSE06 single point with unfolded bands (110 atoms, 1 k-point, bands at 2 k-points): 14 min on 16 vCPUs (Intel Xeon).", "Together these used 5.6 vCPU-hours.", "Its runs, timed or not, include those on its pure end members."]}}